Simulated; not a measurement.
{"formula": "C30H38O6", "space_group": "P-1", "property": "band gap", "method": {"name": "HSE06, without phonons or spin–orbit coupling, but for the values that name the coupling", "program": "dft", "known_error": ""}, "notes": ["HSE06's band edges were sought on its k-mesh, at points where the ground state's bands lie at or near their edges, and where its own levels pointed to a narrower gap. So a place that symmetry doesn't fix is usually taken from those bands, and is only rough.", "Coordinates of k are in the reciprocal axes of the conventional cell."], "values": {"band_gap_eV": 2.65, "gap_type": "indirect", "valence_top_at": "zone-boundary point k = (0, 0.5, 0)", "conduction_bottom_at": "Γ", "least_direct_gap_eV": 2.82, "least_direct_gap_at": "near k = (0.08, −0.06, 0.4)", "band_gap_with_spin_orbit_eV": 2.65}, "structure": {"cell": {"a": 7.806, "b": 8.133, "c": 10.936, "alpha": 92.77, "beta": 112.13, "gamma": 94.59}, "sites": [["C", "2i", 0.0612, 0.0699, 0.4939], ["C", "2i", 0.0872, 0.2194, 0.5653], ["C", "2i", 0.1446, 0.5567, 0.7023], ["C", "2i", 0.1775, 0.7125, 0.7688], ["C", "2i", 0.2046, 0.3523, 0.5468], ["C", "2i", 0.2238, 0.5352, 0.1789], ["C", "2i", 0.2342, 0.5165, 0.6174], ["C", "2i", 0.2359, 0.2823, 0.037], ["C", "2i", 0.2535, 0.0362, 0.8951], ["C", "2i", 0.3032, 0.832, 0.7507], ["C", "2i", 0.295, 0.7164, 0.2253], ["C", "2i", 0.3084, 0.4625, 0.0864], ["C", "2i", 0.3229, 0.2149, 0.9442], ["C", "2i", 0.3573, 0.6389, 0.5986], ["C", "2i", 0.3919, 0.7941, 0.6642], ["H", "2i", 0.0147, 0.2331, 0.6311], ["H", "2i", 0.0447, 0.4669, 0.7161], ["H", "2i", 0.0719, 0.5224, 0.127], ["H", "2i", 0.0839, 0.2708, 0.9857], ["H", "2i", 0.1039, 0.7403, 0.8324], ["H", "2i", 0.103, 0.0206, 0.8377], ["H", "2i", 0.2188, 0.1555, 0.4167], ["H", "2i", 0.2358, 0.7672, 0.2932], ["H", "2i", 0.2532, 0.4623, 0.2649], ["H", "2i", 0.2654, 0.2074, 0.122], ["H", "2i", 0.2618, 0.7931, 0.1414], ["H", "2i", 0.2854, 0.9579, 0.9782], ["H", "2i", 0.2812, 0.5365, 0.001], ["H", "2i", 0.2936, 0.2889, 0.859], ["H", "2i", 0.427, 0.6098, 0.5327], ["H", "2i", 0.4462, 0.7319, 0.2768], ["H", "2i", 0.46, 0.4723, 0.1375], ["H", "2i", 0.4743, 0.2265, 0.9952], ["H", "2i", 0.486, 0.8899, 0.65], ["O", "2i", 0.1424, 0.0423, 0.4098], ["O", "2i", 0.2855, 0.3277, 0.4677], ["O", "2i", 0.3474, 0.9861, 0.8113]], "relaxed_in": "r²SCAN+rVV10", "starting_structure": "a measured one from the Crystallography Open Database"}, "ground_state": {"method": "r²SCAN+rVV10", "program": "dft", "energy_above_hull_meV_per_atom": 146, "band_gap_eV": 2.0, "magnetic_order": "none"}, "notes_on_the_results": {"notes": ["Spin–orbit coupling doesn't change the gap in r²SCAN on this structure, and so is taken not to change HSE06's.", "The remaining notes are on the crystal's structure and ground state.", "Its volume ends 6% smaller than in the measured structure from which it began. The calculation leaves out thermal and zero-point expansion."]}, "run_times": {"this_property": ["HSE06 single point with band energies (74 atoms, 18 k-points, bands at 8 k-points): 37 s on 32 vCPUs (Intel Xeon).", "r²SCAN single point, 2 runs (74 atoms): 5 s (18 k-points) and 13 s (72 k-points) on 16 vCPUs (AMD EPYC).", "r²SCAN single point with band energies, 2 runs (74 atoms, 18 k-points): 12 s (bands at 51 k-points) and 14 s (bands at 73 k-points) on 16 vCPUs (AMD EPYC).", "r²SCAN+SOC single point with band energies (74 atoms, 18 k-points, with a search for the band edges over many further k-points): 44 s on 16 vCPUs (Intel Xeon).", "Together these used 43 vCPU-minutes.", "Of these, the runs added for a study of the band edges with spin–orbit coupling (methods run: r²SCAN, r²SCAN+SOC) used 23 vCPU-minutes.", "A calculation may also rest on runs that weren't added for it."]}}